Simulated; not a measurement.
{"formula": "Na14Mg2Te9", "space_group": "P-3", "property": "point defect", "of": {"defect": "Co on Mg's site"}, "method": {"name": "r²SCAN+rVV10 supercell at one k-point, searched from several starting structures in PBEsol, corrected for its size, and set against HSE06's band edges", "program": "VASP 6.6.1, with our DFT code for the band edges and the permittivity, and pydefect 0.10.1 for the correction", "known_error": "Twenty-nine levels of Ti to Cu, nearly all in tetrahedral semiconductors, were 0.2 eV from measured ones on average, but both in gaps of over 3.5 eV were 0.8 too high; formation energies were 0.5 eV off for Schottky and Frenkel pairs, nearly all in halides, and a like calculation of neutral oxygen vacancies was 0.8 eV off."}, "notes": ["Charges from +3 to −1 were calculated, in a supercell of 75 atoms whose images lie 15.1 Å apart. There, at one mean-value k-point, away from Γ, VASP relaxed 24 defect structures with PBEsol, and then, with r²SCAN+rVV10, the best at each charge that the defect held. A relaxation stops, often at its first step in the second functional, once it is predicted to gain under 4 meV more in the first or 8 meV in the second, and that gain is counted. One that runs out of steps may have up to 50 meV left. The size correction (after Kumagai and Oba) uses a static permittivity of 6.5 to 6.7 by axis.", "Where Co has a partly filled d or f shell, its levels are less sure, since r²SCAN misplaces such a shell.", "The remaining notes are on the crystal's structure and ground state.", "The gap in r²SCAN+rVV10 is typically 20 to 30% too narrow, by our tests.", "With spin–orbit coupling a gap in r²SCAN+rVV10 is usually too narrow, so it needn't be nearer the real one than the gap without."], "caution": "Some of these results are doubtful; see the notes after them.", "structure": {"cell": {"a": 8.786, "c": 12.303}, "sites": [["Na", "2c", 0, 0, 0.251], ["Na", "6g", 0.0241, 0.3498, 0.0891], ["Na", "6g", 0.0538, 0.682, 0.4078], ["Mg", "2d", "1/3", "2/3", 0.7422], ["Te", "1a", 0, 0, 0], ["Te", "2d", "1/3", "2/3", 0.9715], ["Te", "6g", 0.0465, 0.6938, 0.6629]], "relaxed_in": "r²SCAN+rVV10", "starting_structure": "a calculated one from the Alexandria database"}, "values": {"host_band_gap_eV": 3.03, "stable_charges": [1, 0, -1], "transition_levels": [{"charges": "+1/0", "above_valence_band_eV": 0.36, "below_conduction_band_eV": 2.67}, {"charges": "0/-1", "above_valence_band_eV": 2.56, "below_conduction_band_eV": 0.46}], "formation_energy_with_fermi_level_at_valence_band_top_eV": {"+2": 0.66, "+1": 0.35, "0": 0.71, "-1": 3.27}, "formation_energy_with_fermi_level_in_mid_gap_eV": 0.71, "growth_for_these_energies": {"favours_the_defect": "most", "chemical_potentials_from_elements_at_0_K_eV": {"Co": 0.0, "Mg": -1.84}, "in_equilibrium_with": ["the phases into which the crystal would decompose, in its place", "elemental Co", "solid Na₂Te from the Materials Project", "solid Na₆MgTe₄ (structure by analogy)", "solid CoTe₂ from the Materials Project"]}, "unpaired_electrons": {"+1": 4, "0": 3, "-1": 2}, "capture_of_a_carrier": {"charge_before": -1, "captures": "hole", "zero_phonon_line_eV": 2.57, "relaxation_energy_eV": 0.32, "mean_phonon_energy_meV": 20, "huang_rhys_factor": 16.4, "classical_barrier_to_nonradiative_capture_eV": 3.91, "emission_peak_if_radiative_eV": 2.24, "emission_width_at_300_K_eV": 0.31}}, "ground_state": {"method": "r²SCAN+rVV10", "program": "our DFT code", "energy_above_hull_meV_per_atom": 7, "magnetic_order": "none"}, "notes_on_the_results": {"notes": ["Aligned by the mean electrostatic potential, HSE06's valence-band top lies 0.27 eV below r²SCAN+rVV10's, and its conduction-band bottom 0.04 eV above r²SCAN+rVV10's, whose gap is 2.72 eV with the supercell's settings. These values leave out spin–orbit coupling, which narrows the ground state's gap by 0.23 eV. Unless it is said below, a deep level stays put while those edges move, so its depth changes by that edge's shift.", "At a charge of +1, with four unpaired electrons and 79% of the atoms' spin on one Co, it has 4 Te at 2.63 Å, where Mg had 4 Te at 2.82 Å. At a charge of 0, with three unpaired electrons and 92% of the atoms' spin on one Co, it has 4 Te at 2.71 Å, where Mg had 4 Te at 2.82 Å. At a charge of −1, with two unpaired electrons and 99% of the atoms' spin on one Co, it has 4 Te at 2.75 to 2.79 Å, where Mg had 4 Te at 2.82 Å.", "These energies put the crystal 7 meV per atom above its competing phases of other formulas, which is within the functional's error, so it is taken as level with them, which narrows the chemical potentials' range or fixes them.", "At a charge of −1 the defect can capture a hole from the valence-band top, which frees 2.57 eV. The atoms then move, by 2.2 amu^½ Å in mass-weighted distance, and give 0.32 eV to phonons, so the emission peaks at 2.24 eV. Of that relaxation, 0.15 eV is the correction for the cell's size, mostly for the ions' polarisation beyond it. The motion and its forces are only those within the cell. By the forces that set off that motion, the phonons' mean energy is 20 meV, and so the Huang–Rhys factor is 16. That makes the band 0.19 eV wide at half its height in the cold, and 0.31 eV at 300 K. The two states' parabolas cross 3.9 eV up, which is the classical barrier to capture without light. Any error in HSE06's gap passes into these energies. Stiff modes rule the phonons' mean energy, so the Huang–Rhys factor is a lower bound. This isn't the light of a transition within Co's own d or f shells, which wasn't calculated. The hole is taken from its band's edge, though by this method it first traps itself in this crystal, by 0.22 eV, which would lower the zero-phonon line by as much. In our tests in GaN, this method's emission peaks were 0.15 to 0.9 eV too low.", "With the Fermi level at the valence-band top, the formation energy is 1.66 eV at a charge of +3. By these runs that charge is never stable, and in a larger cell the defect may not keep it.", "By this method, the last hole at a charge of +1 is bound hardly more deeply, if at all, than one that traps itself in the perfect crystal, which gains 0.22 eV with its self-interaction avoided. So it may belong or pass to the host, and that charge may not be stable. Only the nearest neighbours are listed, so longer bonds may be left out. HSE06 often makes so wide a gap too narrow, by a few tenths of an eV or, in the widest, by over 2 eV, so levels may lie further from one edge or both than is given, and one just inside the true gap may be missed. The edges' error also passes into the formation energies of charged states, and of those with a shallow or localised carrier.", "The remaining notes are on the crystal's structure and ground state.", "The ground state's band edges weren't searched for again with spin–orbit coupling, so its gap with that may be too wide."]}, "run_times": {"this_property": ["Our DFT code, r²SCAN single point (25 atoms, 18 k-points): 22 s on 4 vCPUs (Intel Xeon).", "Our DFT code, r²SCAN single point (25 atoms, 48 k-points): 14 s on 16 vCPUs (Intel Xeon).", "Our DFT code, r²SCAN single point with band energies, 3 runs (25 atoms): from 15 s (24 k-points, bands at 4 k-points) to 28 s (18 k-points, bands at 37 k-points) on 16 vCPUs (Intel Xeon), summing to 67 s.", "Our DFT code, HSE06 single point with band energies (25 atoms, 18 k-points, bands at 2 k-points): 3.5 min on 32 vCPUs (Intel Xeon).", "Our DFT code, r²SCAN DFPT Γ-point phonons, permittivity and Born charges with their ground state (25 atoms, 18 k-points, further k-points of its own for the field's response): 3.1 min on 16 vCPUs (Intel Xeon).", "pydefect, finite-size charge corrections, 27 runs: 2 to 4 s each on 4 vCPUs, summing to 67 s.", "Its runs, timed or not, include those on the perfect crystal, and any on an element, but not those behind its hull of competing phases."]}}